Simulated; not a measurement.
{"formula": "Au4I3Cl", "space_group": "Cmm2", "property": "Bader charges", "method": {"name": "r²SCAN+rVV10, with Bader's analysis of the density", "program": "our DFT code", "known_error": "In our tests on over 100 crystals, our DFT code's and VASP's mean charges of an element differed by 0.01 e in the median, and by about 0.3 e at most, in perchlorates, where our DFT code's match a calculation with all the electrons."}, "notes": ["Sites are numbered by element in the order of the structure's list, and are given only where an element's atoms differ by 0.05 e or more.", "A Bader charge is not an oxidation state: in a salt it's usually smaller, and in an alloy it also counts how the atoms share the space.", "Our own script averages the atoms' charges, and gives any maximum of the density on a bond between two like atoms of a non-metal or metalloid to those atoms.", "The values leave out spin–orbit coupling.", "The remaining notes are on the crystal's structure and ground state.", "In our tests on compounds of Rh, Ir, Pd, Pt or Au with oxygen or a halogen, the gap in r²SCAN+rVV10 was typically 30 to 50% narrower than HSE06's, which may itself be too wide.", "With spin–orbit coupling a gap in r²SCAN+rVV10 is usually too narrow, so it needn't be nearer the real one than the gap without."], "structure": {"cell": {"a": 5.953, "b": 6.054, "c": 13.332}, "sites": [["Au", "4d", 0.2517, 0, 0], ["Au", "4e", 0, 0.2519, 0.4733], ["I", "2a", 0, 0, 0.1615], ["I", "2a", 0, 0, 0.6309], ["I", "2b", 0, 0.5, 0.8364], ["Cl", "2b", 0, 0.5, 0.3353]], "relaxed_in": "r²SCAN+rVV10", "starting_structure": "a calculated one from the Open Quantum Materials Database"}, "values": {"mean_charges_e": {"Au": 0.11, "I": -0.02, "Cl": -0.38}, "charges_of_unlike_sites_e": {"Au1": 0.05, "Au2": 0.17, "I1": 0.0, "I2": 0.01, "I3": -0.07}, "mean_basin_volumes_Å3": {"Au": 24.0, "I": 39.1, "Cl": 27.0}}, "ground_state": {"method": "r²SCAN+rVV10", "program": "our DFT code", "energy_above_hull_meV_per_atom": 15, "magnetic_order": "none"}, "run_times": {"this_property": ["Our DFT code, r²SCAN+rVV10 single point with Bader charges (8 atoms, 216 k-points): 65 s on 4 vCPUs (Intel Xeon)."]}}